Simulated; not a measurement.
{"formula": "Ni2CuB", "space_group": "C2/m", "property": "optical response and colour of a metal", "method": {"name": "r²SCAN", "program": "dft", "known_error": "In our tests on 21 metals, its reflectance near 633 nm missed the measured one by 4 percentage points in the median, but by 19 to 28 in copper, TiN and AuAl₂, and in an earlier test by 38 in VN."}, "notes": ["The spectrum is that of independent particles, without local fields or spin–orbit coupling. The free electrons' damping isn't calculated, but taken as 0.1 eV. The transitions between bands are smeared by 0.1 eV, and their lifetimes, which would smooth peaks and dips, are left out.", "A reflectance is a flat surface's at normal incidence, and the colour is that of its mirror reflection in daylight. They and ε are means over polarisations. The film is free-standing and has that mean ε, and the sunlight is AM1.5G. The sphere is far smaller than the wavelength, and a value for a range is a mean over photon energy.", "r²SCAN puts the filled d bands of Cu too high, so any transitions from them begin too low, in a true metal by some tenths of an eV.", "The lowest plasmon is taken as the first energy at which ε₁ rises through zero with an ε₂ under 2, or under 5 if that zero is sharp. The strongest peak of energy loss can lie far higher. Over 8 eV ε₁ often grazes zero, so the plasmon can be many eV wide, and another zero could have counted. Its energy hasn't been tested against measurement."], "values": {"unscreened_plasma_energy_of_free_electrons_eV": 4.72, "least_unscreened_plasma_energy_over_polarisations_eV": 3.79, "polarisation_of_plasmon_and_onset": "in the direction in which the crystal conducts best", "lowest_plasmon_eV": 13.95, "interband_onset_eV": null, "reflectance_percent": {"450 nm": 50, "550 nm": 60, "633 nm": 65, "650 nm": 66}, "permittivity_at_633_nm": {"ε1": -10, "ε2": 17}, "interband_ε2": {"0.5 eV": 58, "0.75 eV": 43, "1 eV": 38, "1.25 eV": 32, "1.5 eV": 29, "2 eV": 16, "3 eV": 8.7, "5 eV": 6.4}, "plasmonic_quality_−ε1/ε2_at_633_nm": 0.6, "colour_CIELAB": {"L*": 82, "a*": 0, "b*": 9, "C*": 9}, "sunlight_absorbed_by_an_opaque_piece_percent": 36, "daylight_through_a_10_nm_film_percent": 29, "width_of_hyperbolic_range_eV": 0.0, "absorption_of_a_small_sphere_in_water_um2_per_um3": {"400 to 700 nm": 22, "700 to 1350 nm": 4.5}, "mean_interband_ε2_from_800_to_2500_nm": 38}, "structure": {"cell": {"a": 9.45, "b": 2.759, "c": 5.842, "beta": 93.6}, "sites": [["Ni", "4i", 0.0393, 0, 0.2991], ["Ni", "4i", 0.2314, 0, 0.666], ["Cu", "4i", 0.3682, 0, 0.0327], ["B", "4i", 0.4061, 0, 0.4447]], "relaxed_in": "r²SCAN", "starting_structure": "a calculated one from the Alexandria database"}, "ground_state": {"method": "r²SCAN", "program": "dft", "energy_above_hull_meV_per_atom": 43, "magnetic_order": "none"}, "notes_on_the_results": {"notes": ["The free electrons' plasma energy is 4.72 eV (5.3 along b, 5.0 perpendicular to the ab plane and 3.8 along a). The plasmon is given for light polarised in the direction in which the crystal conducts best. That polarisation's ε₁ first rises through zero at 4.97 eV, but with an ε₂ of 5.0 that is too damped to count as a plasmon. The lowest zero that is sharp, or has little loss, is the plasmon at 13.95 eV.", "For light polarised in the direction in which the crystal conducts best, the ε₂ of the transitions between bands is already over 1 at 0.3 eV, the lowest energy that is looked at, so no onset is given. A clear window, in which it stays under 1 just above the plasmon, is looked for only where the plasmon lies under 5 eV.", "At 633 nm, depending on the polarisation, the reflectance runs from 63 to 70%, a contrast of 7 points.", "The absorption of a small sphere of it in water has no strong, clear peak between 0.5 and 5 eV, but rises to 61 μm² per μm³ by 5 eV. The sphere's plasmon needs ε₁ near −3.5 and a small ε₂.", "From 5.38 eV to 7.94 eV, ε₁ is negative for one polarisation and positive for another, and that is the widest of several such stretches. But to count as hyperbolic it has to be larger in size than ε₂ in both, and no such range is 0.05 eV wide. Within that stretch it comes nearest at 6.30 eV, where ε is −1.3 + 5.4i at 3° from c and 1.7 + 6.8i along b."]}, "run_times": {"this_property": ["r²SCAN single point with independent-particle optics (8 atoms, 864 k-points, 107 bands, k·p interpolation between the k-points): 2.1 min on 4 vCPUs (AMD EPYC)."]}}